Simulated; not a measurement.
{"formula": "Rb3SrCe2S6", "space_group": "C2/m", "property": "electric field gradients and quadrupole couplings", "method": {"name": "r²SCAN+rVV10", "program": "dft", "known_error": "In our tests on 74 crystals, none a known magnet or with a U, 83 quadrupole couplings lay typically 10% from the measured ones, but small ones can be far off, and in four salts with nearly degenerate d orbitals Fe's Mössbauer splittings were mostly 1.6 to 3 times too large."}, "notes": ["The gradients are for atoms at rest. Vzz is the tensor's principal value of largest size. A coupling is the size of eQVzz/h, for the isotope's tabulated quadrupole moment Q (Stone, IAEA, INDC(NDS)-0833, 2021). A site's number counts its element's sites in the structure's order.", "Spin–orbit coupling is left out, which can move the gradients at and beside Ce. In our tests it moved some heavy elements' by next to nothing, and Bi's in Bi₂Se₃ by over half.", "The gradients are those of the magnetic state, whose order, uneven filling of the orbitals or slight distortion can give a site a gradient or an asymmetry that the structure's symmetry forbids. Where it makes a site's atoms differ, the largest is given. An NQR line leaves out the hyperfine field of that order, which would split it.", "The remaining notes are on the crystal's structure and ground state.", "r²SCAN leaves the 4f electron of trivalent Ce at the Fermi level, which can make an insulator a metal. A partly filled 4f shell has several states in r²SCAN, and a calculation can end in one that is up to 0.1 eV per atom above the lowest.", "r²SCAN+rVV10 can give a metal moments that are too large, or that the real one lacks, and can choose the wrong order."], "caution": "Some of these results are doubtful; see the notes after them.", "values": {"sites": {"Rb1": {"Vzz_1e21_V_per_m2": -6.0, "asymmetry": 0.13, "Vzz_axis": "along c", "isotope": "87Rb", "quadrupole_coupling_size_MHz": 19.4, "highest_NQR_line_MHz": 9.7}, "Rb2": {"Vzz_1e21_V_per_m2": -5.46, "asymmetry": 0.03, "Vzz_axis": "at 42° to its shortest bond (to S)", "isotope": "87Rb", "quadrupole_coupling_size_MHz": 17.6, "highest_NQR_line_MHz": 8.81}, "Sr": {"Vzz_1e21_V_per_m2": 3.79, "asymmetry": 0.08, "isotope": "87Sr", "quadrupole_coupling_size_MHz": 27.9, "highest_NQR_line_MHz": 4.65}, "Ce": {"Vzz_1e21_V_per_m2": null}, "S1": {"Vzz_1e21_V_per_m2": -0.41, "asymmetry": 0.65, "isotope": "33S", "quadrupole_coupling_size_MHz": 0.688, "highest_NQR_line_MHz": 0.367}, "S2": {"Vzz_1e21_V_per_m2": 0.37, "asymmetry": 0.88, "isotope": "33S", "quadrupole_coupling_size_MHz": 0.619, "highest_NQR_line_MHz": 0.347}}}, "structure": {"cell": {"a": 7.324, "b": 12.677, "c": 7.965, "beta": 107.86}, "sites": [["Rb", "2a", 0, 0, 0], ["Rb", "4g", 0, 0.3388, 0], ["Sr", "2d", 0, 0.5, 0.5], ["Ce", "4h", 0, 0.1673, 0.5], ["S", "4i", 0.2135, 0, 0.6969], ["S", "8j", 0.2426, 0.3235, 0.6989]], "relaxed_in": "r²SCAN+rVV10", "starting_structure": "a calculated one from the Alexandria database"}, "ground_state": {"method": "r²SCAN+rVV10", "program": "dft", "energy_above_hull_meV_per_atom": 0, "magnetic_order": "antiferromagnetic", "kind_of_order_is_decided_in_this_method": false}, "notes_on_the_results": {"notes": ["In 10²¹ V/m², Vzz comes out as +4.65 (asymmetry 0.04) at Ce. That isn't given as a value, since the f shell may be partly filled, and this calculation can't be relied on for which of its orbitals are filled.", "At Sr, S1 and S2, a coarser mesh of k-points may change the gradient by up to a quarter, or by 0.04 × 10²¹ V/m² where it is small.", "Where the asymmetry is near 1, Vzz's sign and axis say little.", "The remaining notes are on the crystal's structure and ground state.", "The magnetic order is undecided, since the states that were compared may fill their orbitals differently.", "The ground state's Fermi level lies less than 0.1 eV above a gap of about 1.3 eV, with 2 electrons between them for every 24 atoms, and less than 0.1 eV below a gap of about 0.6 eV, with 2 holes between them for every 24 atoms."]}, "run_times": {"this_property": ["r²SCAN+rVV10 single point with electric field gradients, 2 runs (24 atoms, spin-polarised): 4.4 min (140 k-points) and 9.0 min (294 k-points) on 16 vCPUs (AMD EPYC)."]}}